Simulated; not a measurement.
{"formula": "GaP", "space_group": "F-43m", "property": "a dopant's or impurity's charge states, levels and formation energy", "of": {"defect": "Zr on Ga's site"}, "series": ["Guests on Ga's site in GaP (F-43m)", "Zr on Ga's site in different crystals"], "results": {"r²SCAN": {"method": {"name": "r²SCAN supercell at one k-point, searched from several starting structures in PBEsol, corrected for its size, and set against HSE06's band edges, with the energies of the states that are stable or nearly so from a larger supercell of 128 atoms", "program": "VASP 6.6.1 for the supercells and the alignment of the band edges, and our DFT code for the host's permittivities, gap in HSE06 and competing phases, with our own scripts for the search, the relaxations and the size correction", "known_error": "As it's run here, against 33 measured levels of 4d and 5d metals on a site (21 in Si or Ge), this method was 0.18 eV off on average, or 14% of the gap (35% at worst), and mostly too high, where guessing mid-gap is 26% off. Any that it didn't find in the gap (5) count as at its edge. That passed our mark. As it's run here, 16 levels of single donors were 0.12 eV from measured ones on average, or 39% of their mean depth. It gave no value for 4 more, which may be the harder ones. The tests of the method as it's run here weren't blind: the calculation, and our rules for which values count, were refined after results on those cases had been seen, though nothing was fitted to them. With earlier builds and no larger supercell, a blind test missed our pass mark on 20 donors, whose depths were 0.15 eV from measured ones on average (75% of the mean depth). Formation energies were checked only for 8 interstitial 3d metals in Si, and were 0.43 eV (16%) from measured ones on average, and mostly too low.", "formation_energies": "They are VASP's, all lowered by 0.01 eV, which is our DFT code's difference from it on single points at a charge of +1, each with its own elements. That is because VASP's PAW files here are lighter."}, "values": {"host_band_gap_in_HSE06_eV": 2.26, "stable_charges": [1, 0, -1], "transition_levels": [{"charges": "+1/0", "above_valence_band_eV": 1.33, "below_conduction_band_eV": 0.93}, {"charges": "0/-1", "above_valence_band_eV": 1.92, "below_conduction_band_eV": 0.34}], "formation_energy_with_fermi_level_at_valence_band_top_eV": {"+1": 1.58, "0": 2.91, "-1": 4.83, "-2": 7.75}, "formation_energy_with_fermi_level_in_mid_gap_eV": 2.71, "growth_for_these_energies": {"favours_the_defect": "most", "chemical_potentials_from_elements_at_0_K_eV": {"Zr": -2.99, "Ga": -0.91}, "in_equilibrium_with": ["solid ZrP from the Materials Project"]}, "unpaired_electrons": {"+1": 0, "0": 1, "-1": 2}, "capture_of_a_carrier": {"charge_before": 0, "captures": "hole", "zero_phonon_line_eV": 1.33, "relaxation_energy_eV": 0.11, "mean_phonon_energy_meV": null, "huang_rhys_factor": null, "classical_barrier_to_nonradiative_capture_eV": null, "emission_peak_if_radiative_eV": 1.22, "emission_width_at_300_K_eV": 0.18}}, "bader_charges": {"method": "Bader's partition of r²SCAN's density in our DFT code, on VASP's structures and spins, in units of e. They are usually much smaller than formal charges.", "by_the_cell's_charge": {"+1": {"guest": 1.87, "atom_that_it_replaces": 0.92, "nearest_neighbours": [{"element": "P", "count": 4, "mean_charge": -1.09, "in_the_perfect_crystal": -0.92}]}, "0": {"guest": 1.67, "atom_that_it_replaces": 0.92, "nearest_neighbours": [{"element": "P", "count": 4, "mean_charge": -1.11, "in_the_perfect_crystal": -0.92}]}, "−1": {"guest": 1.49, "atom_that_it_replaces": 0.92, "nearest_neighbours": [{"element": "P", "count": 4, "mean_charge": -1.11, "in_the_perfect_crystal": -0.92}]}}}, "second_code": {"method": "Our DFT code repeated the stable states in r²SCAN as single points on VASP's structures and spins, with its own PAW files and its own energies of the elements. It then searched each for a lower electronic state, with the spin free and the atoms held. The structures, the band edges, any change in a larger supercell and any hydrogen-like estimate are taken from the first calculation, so those aren't checked.", "levels_above_valence_band": {"(+1/0)": {"VASP_eV": 1.33, "dft_eV": 1.32, "difference_as_percent_of_the_gap": 0.0}, "(0/−1)": {"VASP_eV": 1.92, "dft_eV": 1.92, "difference_as_percent_of_the_gap": -0.3}}, "formation_energy_from_the_elements_in_mid_gap": {"VASP_eV": 0.64, "dft_eV": 0.64, "difference_as_percent": -0.8}, "search_by_charge": {"+1": "It found no state more than 0.05 eV lower.", "0": "It found no state more than 0.05 eV lower.", "−1": "It found no state more than 0.05 eV lower."}}, "g0w0": {"method": "Our DFT code ran G₀W₀ from r²SCAN, without spin–orbit coupling, on the host's own cell, with a k-mesh of 4×4×4, and on the defect's closed shells, with the supercell's 54 sites and one k-point. A closed shell's quasiparticle gives the level with the atoms held, and our own code corrects that for the cell's size, taking its charge as a point. VASP's energy of the relaxation that follows is added where an electron leaves, and subtracted where one arrives. A level that takes several electrons at once is the mean of its steps. These levels weren't converged in the cell's size or checked against measurements, and a d or f level can depend strongly on the functional from which G₀W₀ starts.", "host's_gap_eV": 2.4, "levels": {"(+1/0)": {"r²SCAN's_level_as_percent_of_HSE06's_gap": 59, "G₀W₀'s_level_above_its_valence_band_eV": 1.5, "as_percent_of_its_gap": 62, "steps": [{"from_charge": 1, "to_charge": 0, "G₀W₀'s_level_with_the_atoms_held_eV": 1.67, "r²SCAN's_relaxation_energy_eV": 0.12, "change_in_a_larger_supercell_eV": -0.05}]}}}}, "HSE06": {"method": {"name": "HSE06 supercell at one k-point, with the atoms relaxed from where r²SCAN left them after a search in PBEsol, and corrected for its size, with r²SCAN's changes of energy in a larger supercell of 128 atoms", "program": "Our DFT code, after the semilocal runs in VASP 6.6.1, with our own scripts for the search, the relaxations and the size correction", "known_error": "As it's run here, against 33 measured levels of 4d and 5d metals on a site (21 in Si or Ge), this method was 0.12 eV off on average, or 10% of the gap (32% at worst), and mostly too high, where guessing mid-gap is 26% off. Any that it didn't find in the gap (6) count as at its edge. That passed our mark. As it's run here, 19 levels of single donors were 0.10 eV from measured ones on average, or 32% of their mean depth. It gave no value for 1 more, which may be the harder ones. The tests of the method as it's run here weren't blind: the calculation, and our rules for which values count, were refined after results on those cases had been seen, though nothing was fitted to them. With an earlier build of VASP, no larger supercell and the atoms held, a blind test missed our pass mark on 20 donors, whose depths were 0.13 eV from measured ones on average (59% of the mean depth)."}, "values": {"host_band_gap_eV": 2.26, "stable_charges": [1, 0, -1], "transition_levels": [{"charges": "+1/0", "above_valence_band_eV": 1.3, "below_conduction_band_eV": 0.96}, {"charges": "0/-1", "above_valence_band_eV": 1.99, "below_conduction_band_eV": 0.27}], "capture_of_a_carrier": {"charge_before": 0, "captures": "hole", "zero_phonon_line_eV": 1.3, "relaxation_energy_eV": 0.12, "mean_phonon_energy_meV": null, "huang_rhys_factor": null, "classical_barrier_to_nonradiative_capture_eV": null, "emission_peak_if_radiative_eV": 1.19, "emission_width_at_300_K_eV": 0.18}}}, "DD-RSH-CAM": {"method": {"name": "DD-RSH-CAM supercell at one k-point, with the atoms relaxed from where r²SCAN left them after a search in PBEsol, and corrected for its size, with r²SCAN's changes of energy in a larger supercell of 128 atoms", "program": "Our DFT code, after the semilocal runs in VASP 6.6.1, with our own scripts for the search, the relaxations and the size correction", "known_error": "As it's run here, against 31 measured levels of 4d and 5d metals on a site (21 in Si or Ge), this method was 0.17 eV off on average, or 13% of the gap (32% at worst), and mostly too high, where guessing mid-gap is 25% off. Any that it didn't find in the gap (6) count as at its edge. That passed our mark. It gave no value for 2 more. As it's run here, 20 levels of single donors were 0.15 eV from measured ones on average, or 50% of their mean depth, and mostly too deep. The tests of the method as it's run here weren't blind: the calculation, and our rules for which values count, were refined after results on those cases had been seen, though nothing was fitted to them. With an earlier build of VASP, no larger supercell and the atoms held, a blind test missed our pass mark on 17 donors, whose depths were 0.19 eV from measured ones on average (79% of the mean depth)."}, "values": {"host_band_gap_eV": 2.31, "stable_charges": [1, 0, -1], "transition_levels": [{"charges": "+1/0", "above_valence_band_eV": 1.39, "below_conduction_band_eV": 0.92}, {"charges": "0/-1", "above_valence_band_eV": 2.04, "below_conduction_band_eV": 0.27}], "capture_of_a_carrier": {"charge_before": 0, "captures": "hole", "zero_phonon_line_eV": 1.39, "relaxation_energy_eV": 0.12, "mean_phonon_energy_meV": null, "huang_rhys_factor": null, "classical_barrier_to_nonradiative_capture_eV": null, "emission_peak_if_radiative_eV": 1.28, "emission_width_at_300_K_eV": 0.18}}}}, "formation_energy_from_the_elements_in_mid_gap": {"about": "The guest comes from its element at 0 K, and any atom that it replaces returns to its own, so no compound limits their chemical potentials. The Fermi level is in the middle of HSE06's gap, and each method has its own lowest charge there. The elements have r²SCAN's structures and magnetic orders in each method, but for weak moments and moves worth under 0.05 eV, and any change that r²SCAN found in a larger supercell is added in each. Unless it's noted otherwise, the r²SCAN and rev-vdW-DF2 values are VASP's, shifted by our DFT code's difference from it on single points in r²SCAN. The HSE06 value comes from the same code and supercells as its levels, with no dispersion forces. The rev-vdW-DF2 value comes from single points in VASP on r²SCAN's structures and spins, at each charge within 0.5 eV of the lowest in r²SCAN. HSE06's and rev-vdW-DF2's formation energies haven't been checked against measurements. HSE06's value rests on elemental Zr, and a hybrid is poorly suited to a metal with partly filled d bands.", "r²SCAN": {"program": "VASP, shifted towards our DFT code", "charge": 1, "energy_eV": 0.64}, "HSE06": {"program": "our DFT code", "charge": 1, "energy_eV": 0.75, "by_charge_with_fermi_level_at_valence_band_top_eV": {"+1": -0.38, "0": 0.92, "−1": 2.91}}, "rev-vdW-DF2": {"program": "VASP, shifted towards our DFT code", "charge": 1, "energy_eV": 0.85}, "agreement": {"on_the_sign": "they agree", "spread_eV": 0.21, "spread_as_percent_of_the_mean_size": 28}}, "explaining_quantities": {"about": "These are for the first supercell, and the charges that came out stable, except those whose energy is only an estimate. Each functional relaxes from the last one's structure, and stops once it's predicted to gain under 8 meV more (16 in r²SCAN, after its first step), so distances may be a few hundredths of an Å off its own minimum, or still the last one's. One k-point can split bonds that should be equal, by as much as 6% for a soft centre in a narrow gap, and so a splitting of that size doesn't show a real distortion. A guest's move off its site may be false too. Orbitals are Kohn–Sham ones at the supercell's one k-point, which misses the band edges, and count from that functional's own valence-band top with no correction for the cell's charge, so they aren't transition levels. The nearest atoms needn't all be bonded.", "host_band_edges_on_r²SCAN's_structure_with_the_mean_potentials_aligned": {"r²SCAN": {"valence_band_top_eV": 0.0, "conduction_band_bottom_eV": 1.85}, "HSE06": {"valence_band_top_eV": -0.25, "conduction_band_bottom_eV": 2.01}}, "host_static_permittivity_in_r²SCAN_principal_values": [11.4, 11.4, 11.4], "r²SCAN": {"moments_and_shares": "within VASP's atomic spheres", "nearest_atoms_of_the_replaced_atom_Å": {"P": [2.36, 2.36, 2.36, 2.36]}, "by_charge": {"+1": {"nearest_atoms_Å": {"P": [2.51, 2.51, 2.53, 2.54]}, "largest_move_of_a_host_atom_Å": 0.23, "the_cell's_moment_μB": 0, "highest_filled_orbital": {"eV": -0.25, "percent_on_the_guest": 3}, "lowest_empty_orbital": {"eV": 1.33, "percent_on_the_guest": 72}}, "0": {"nearest_atoms_Å": {"P": [2.51, 2.51, 2.53, 2.54]}, "guest_off_its_site_Å": 0.11, "largest_move_of_a_host_atom_Å": 0.22, "the_cell's_moment_μB": 1, "moment_on_the_guest_μB": 0.52, "highest_filled_orbital": {"eV": 1.27, "percent_on_the_guest": 72}, "lowest_empty_orbital": {"eV": 1.68, "percent_on_the_guest": 66}}, "-1": {"nearest_atoms_Å": {"P": [2.49, 2.49, 2.52, 2.53]}, "guest_off_its_site_Å": 0.01, "largest_move_of_a_host_atom_Å": 0.17, "the_cell's_moment_μB": 2, "moment_on_the_guest_μB": 0.84, "highest_filled_orbital": {"eV": 1.58, "percent_on_the_guest": 67}, "lowest_empty_orbital": {"eV": 2.21, "percent_on_the_guest": 23}}}}, "HSE06": {"moments_and_shares": "Hirshfeld's and Voronoi's, in our DFT code", "nearest_atoms_of_the_replaced_atom_Å": {"P": [2.36, 2.36, 2.36, 2.36]}, "by_charge": {"+1": {"nearest_atoms_Å": {"P": [2.49, 2.49, 2.51, 2.52]}, "largest_move_of_a_host_atom_Å": 0.21, "the_cell's_moment_μB": 0, "highest_filled_orbital": {"eV": -0.32, "percent_on_the_guest": 2}, "lowest_empty_orbital": {"eV": 1.85, "percent_on_the_guest": 49}}, "0": {"nearest_atoms_Å": {"P": [2.49, 2.49, 2.52, 2.52]}, "guest_off_its_site_Å": 0.12, "largest_move_of_a_host_atom_Å": 0.2, "the_cell's_moment_μB": 1, "moment_on_the_guest_μB": 0.63, "highest_filled_orbital": {"eV": 1.19, "percent_on_the_guest": 53}, "lowest_empty_orbital": {"eV": 2.23, "percent_on_the_guest": 40}}, "-1": {"nearest_atoms_Å": {"P": [2.48, 2.48, 2.5, 2.51]}, "guest_off_its_site_Å": 0.01, "largest_move_of_a_host_atom_Å": 0.16, "the_cell's_moment_μB": 2, "moment_on_the_guest_μB": 1.05, "highest_filled_orbital": {"eV": 1.63, "percent_on_the_guest": 45}, "lowest_empty_orbital": {"eV": 2.62, "percent_on_the_guest": 14}}}}, "DD-RSH-CAM": {"moments_and_shares": "Hirshfeld's and Voronoi's, in our DFT code", "nearest_atoms_of_the_replaced_atom_Å": {"P": [2.36, 2.36, 2.36, 2.36]}, "by_charge": {"+1": {"nearest_atoms_Å": {"P": [2.48, 2.48, 2.5, 2.51]}, "largest_move_of_a_host_atom_Å": 0.21, "the_cell's_moment_μB": 0, "highest_filled_orbital": {"eV": -0.31, "percent_on_the_guest": 2}, "lowest_empty_orbital": {"eV": 1.98, "percent_on_the_guest": 48}}, "0": {"nearest_atoms_Å": {"P": [2.48, 2.48, 2.51, 2.51]}, "guest_off_its_site_Å": 0.13, "largest_move_of_a_host_atom_Å": 0.2, "the_cell's_moment_μB": 1, "moment_on_the_guest_μB": 0.61, "highest_filled_orbital": {"eV": 1.23, "percent_on_the_guest": 52}, "lowest_empty_orbital": {"eV": 2.32, "percent_on_the_guest": 39}}, "-1": {"nearest_atoms_Å": {"P": [2.47, 2.47, 2.5, 2.5]}, "guest_off_its_site_Å": 0.02, "largest_move_of_a_host_atom_Å": 0.16, "the_cell's_moment_μB": 2, "moment_on_the_guest_μB": 1.03, "highest_filled_orbital": {"eV": 1.63, "percent_on_the_guest": 44}, "lowest_empty_orbital": {"eV": 2.69, "percent_on_the_guest": 13}}}}}, "structure": {"host": {"relaxed_in": "r²SCAN", "relaxed_by": "our DFT code", "cell": {"a": 5.452}, "sites": [["Ga", "4a", 0, 0, 0], ["P", "4c", 0.25, 0.25, 0.25]], "starting_structure": "a measured one from the Crystallography Open Database"}, "defect_in_r²SCAN": {"supercell_vectors_Å": [[-8.178, 0.0, 8.178], [0.0, 8.178, 8.178], [-8.178, 8.178, 0.0]], "the_16_nearest_atoms_from_the_guest_by_charge_Å": {"+1": [["P", -1.54, -1.34, 1.46], ["P", 1.47, -1.34, -1.54], ["P", 1.39, 1.6, 1.38], ["P", -1.42, 1.56, -1.41], ["Ga", 2.75, -2.63, -0.02], ["Ga", -0.02, -2.63, 2.75], ["Ga", -2.82, -2.63, -0.05], ["Ga", 2.72, 0.14, 2.72], ["Ga", -0.05, -2.63, -2.82], ["Ga", -2.8, 0.19, 2.74], ["Ga", 2.74, 0.19, -2.8], ["Ga", -2.77, 0.13, -2.78], ["Ga", -0.06, 2.9, 2.72], ["Ga", 2.72, 2.91, -0.06], ["Ga", -0.01, 2.89, -2.77], ["Ga", -2.77, 2.9, 0.0]], "0": [["P", 1.49, -1.38, -1.47], ["P", -1.51, -1.37, 1.47], ["P", 1.4, 1.57, 1.41], ["P", -1.42, 1.56, -1.42], ["Ga", -0.01, -2.65, 2.75], ["Ga", -0.01, -2.65, -2.75], ["Ga", 2.77, -2.67, 0.0], ["Ga", -2.79, -2.66, 0.0], ["Ga", 2.72, 0.11, 2.73], ["Ga", -2.75, 0.11, -2.74], ["Ga", 2.75, 0.13, -2.75], ["Ga", -2.76, 0.13, 2.75], ["Ga", 2.72, 2.86, -0.01], ["Ga", -2.74, 2.85, 0.01], ["Ga", 0.0, 2.86, -2.74], ["Ga", -0.02, 2.86, 2.74]], "-1": [["P", 1.43, -1.45, -1.43], ["P", -1.43, -1.45, 1.43], ["P", 1.45, 1.46, 1.45], ["P", -1.46, 1.47, -1.46], ["Ga", 2.73, -0.03, -2.73], ["Ga", -2.73, -0.03, 2.73], ["Ga", -2.73, -2.75, 0.01], ["Ga", 0.01, -2.75, -2.73], ["Ga", -2.74, 0.01, -2.74], ["Ga", 2.74, 0.01, 2.74], ["Ga", 2.73, -2.75, -0.01], ["Ga", -0.01, -2.75, 2.74], ["Ga", 2.75, 2.74, 0.01], ["Ga", 0.01, 2.74, 2.75], ["Ga", -2.75, 2.75, -0.01], ["Ga", -0.01, 2.75, -2.75]]}}}, "notes": {"on all the methods": ["Charges from +1 to −3 were calculated, in a supercell of 54 atoms whose images lie 11.6 Å apart. There, at one mean-value k-point, away from Γ, VASP relaxed 36 defect structures with PBEsol, and then, with r²SCAN, the best at each charge that the defect held. A relaxation stops, often at its first step in the second functional, once it is predicted to gain under 4 meV more in the first or 8 meV in the second (16 after its first step), and that gain is counted. One that runs out of steps may have up to 50 meV left. The size correction (after Kumagai and Oba) uses a static permittivity of 11.4. Of the structures in PBEsol, 12 began from random distortions, at charges of +1, 0 and −1. Where PBEsol left other forms near the best there, the lowest few were relaxed in r²SCAN too. Last, two in PBEsol began from the best structure of a nearby charge. That stage found no clearly lower state that is counted.", "Only the nearest neighbours are listed, so longer bonds may be left out.", "Every value leaves out spin–orbit coupling, which in r²SCAN narrows the host's gap by 0.03 eV (1%).", "The host was relaxed with its symmetry kept. On a coarser k-mesh that both codes took, VASP's gap with the supercell's PAW files differs from our DFT code's in HSE06 by +0.000 eV (+0.0%), and in DD-RSH-CAM by +0.011 eV (+0.5%).", "DD-RSH-CAM's share of exact exchange comes from the electronic permittivity in r²SCAN, and wasn't made self-consistent. Fitted to the screening in the random-phase approximation on r²SCAN's bands, its inverse range is 1.25 Å⁻¹.", "The search can still miss a lower structure. In 91 settled defects of a random sample, twelve further random starting structures at each charge that they held lowered the least energy at some Fermi level by over 0.1 eV in 11, in r²SCAN's first supercell. The median of those falls was 0.4 eV (17% of the gap), and the largest 1.9 eV. Counting unstable charges too, 27 of 424 states fell by over 0.1 eV. This record's values include no such further random structures.", "To scale any error here, 0.1 eV is 4.4% of this crystal's gap in HSE06. The tests and other runs of ours that the methods' notes cite mostly used earlier builds of the programs."], "on r²SCAN": ["Aligned by the mean electrostatic potential, HSE06's valence-band top lies 0.25 eV below r²SCAN's, and its conduction-band bottom 0.16 eV above r²SCAN's, whose gap is 1.85 eV with the supercell's settings. Unless it is said below, a deep level stays put while those edges move, so its depth changes by that edge's shift.", "With r²SCAN, VASP also relaxed the states that are stable or nearly so in a larger supercell, of 128 atoms whose images lie 15.4 Å apart, and corrected them likewise. That changed their energies by +0.04 eV at +1, −0.01 eV at 0 and −0.08 eV at −1. The results include those changes, while the structures and the relaxation that follows a capture are the first cell's. Any other charge takes the change of the nearest one that was repeated. Counting from the valence-band top, the first cell alone gave (+1/0) at 1.38 eV; (0/−1) at 1.99 eV.", "At a charge of +1, it has 4 P at 2.51 to 2.54 Å, where Ga had 4 P at 2.36 Å. At a charge of 0, with one unpaired electron and 73% of the atoms' spin on one Zr, it has 4 P at 2.51 to 2.54 Å, where Ga had 4 P at 2.36 Å. At a charge of −1, with two unpaired electrons and 68% of the atoms' spin on one Zr, it has 4 P at 2.49 to 2.53 Å, where Ga had 4 P at 2.36 Å.", "At a charge of 0 the defect can capture a hole from the valence-band top, which frees 1.33 eV. The atoms then move, by 1.1 amu^½ Å in mass-weighted distance, and give 0.11 eV to phonons, so the emission peaks at 1.22 eV. Of that relaxation, 0.04 eV is the correction for the cell's size, mostly for the ions' polarisation beyond it. The motion and its forces are only those within the cell. They relax too little within the cell for the phonons' energy to be told from noise, but by a classical estimate the band is 0.18 eV wide at half its height at 300 K. As it came, that energy is 34 meV, for a Huang–Rhys factor of 3.2, which is only for information. The two states' parabolas cross 3.4 eV up, which is the classical barrier to capture without light. Any error in HSE06's gap passes into these energies. This isn't the light of a transition within Zr's own d or f shells, which wasn't calculated. With so little relaxation the barrier can't be told from noise either. In our tests of an earlier version of this method in GaN, emission peaks were 0.15 to 0.9 eV too low, or 4 to 26% of its gap.", "Where Zr has a partly filled d or f shell, its levels are less sure, since r²SCAN misplaces such a shell.", "With the Fermi level at the valence-band top, the formation energy is 10.48 eV at a charge of −3. By these runs that charge is never stable, and in a larger cell the defect may not keep it.", "At a charge of −2, where it isn't stable, the last carriers may be the band's own, which only so small a cell holds near the defect.", "The chemical potentials rest on energies at 0 K in r²SCAN, by our DFT code, of the elements, the host and any competing phases, each relaxed within its symmetry and searched for lower magnetic states in small cells. Those phases were picked from lists of known and predicted crystals by earlier calculations and learned potentials' estimates, so one may have been missed. Unmeasured cells that seem to be only the host with a little of the guest weren't counted.", "The formation energy depends only on the difference between the two chemical potentials, and other pairs may give the same."], "on HSE06": ["Our DFT code then relaxed the perfect cell and five of the defect's structures in HSE06, on the same lattice. The perfect cell's atoms hardly moved. The valence-band top is the perfect cell's highest level, moved by HSE06's step from its k-point to the true top, and the gap of 2.3 eV is HSE06's by our DFT code.", "At each structure's end our DFT code searched for a lower electronic state, with the net spin free. The atoms were held in that search, so it can miss a state that is lower only once they have moved. For the states that count it found none more than 0.03 eV lower.", "With r²SCAN, VASP also relaxed the states that are stable or nearly so in a larger supercell, of 128 atoms whose images lie 15.4 Å apart, and corrected them likewise. That changed their energies by +0.04 eV at +1, −0.01 eV at 0 and −0.08 eV at −1. HSE06 wasn't run in that cell, and its energies at those charges are given the same changes. Any other charge takes the change of the nearest one that was repeated.", "As the Fermi level rises through the gap, the defect's charge goes from +1 to 0, then −1. (+1/0) lies 1.30 eV above the valence-band top and 0.96 eV below the conduction-band bottom. (0/−1) lies 1.99 eV above the valence-band top and 0.27 eV below the conduction-band bottom.", "Counting from the valence-band top, the study from r²SCAN's energies, in the same gap, has (+1/0) at 1.33 eV; (0/−1) at 1.92 eV.", "At a charge of +1, it has 4 P at 2.49 to 2.52 Å, where Ga had 4 P at 2.36 Å. At a charge of 0, with one unpaired electron and 63% of the atoms' spin on one Zr, it has 4 P at 2.49 to 2.52 Å, where Ga had 4 P at 2.36 Å. At a charge of −1, with two unpaired electrons and 53% of the atoms' spin on one Zr, it has 4 P at 2.48 to 2.51 Å, where Ga had 4 P at 2.36 Å.", "The defect's own relaxation in HSE06 gained 0.02 eV at +1, 0.01 eV at 0, 0.01 eV at −1, 0.01 eV at −2 and 0.01 eV at −3.", "At a charge of 0 the defect can capture a hole from the valence-band top, which frees 1.30 eV. The atoms then move, by 1.1 amu^½ Å in mass-weighted distance, and give 0.12 eV to phonons, so the emission peaks at 1.19 eV. Of that relaxation, 0.04 eV is the correction for the cell's size, mostly for the ions' polarisation beyond it. The motion and its forces are only those within the cell. They relax too little within the cell for the phonons' energy to be told from noise, but by a classical estimate the band is 0.18 eV wide at half its height at 300 K. As it came, that energy is 32 meV, for a Huang–Rhys factor of 3.6, which is only for information. The two states' parabolas cross 3.0 eV up, which is the classical barrier to capture without light. Any error in HSE06's gap passes into these energies. This isn't the light of a transition within Zr's own d or f shells, which wasn't calculated. With so little relaxation the barrier can't be told from noise either. This hybrid's light, as it's calculated here, wasn't checked against measurement.", "Where Zr has a partly filled d or f shell, its levels are less sure, since its starting structures and spins come from semilocal functionals, and a hybrid too can misplace such a shell."], "on DD-RSH-CAM": ["Our DFT code then relaxed the perfect cell and five of the defect's structures in DD-RSH-CAM, on the same lattice. The perfect cell's atoms hardly moved. The valence-band top is the perfect cell's highest level, moved by DD-RSH-CAM's step from its k-point to the true top, and the gap of 2.3 eV is DD-RSH-CAM's by our DFT code. DD-RSH-CAM's share of exact exchange falls from 100% at short range to 11% at long range, which is the inverse of the crystal's electronic permittivity, and is half way between at 0.4 Å.", "At each structure's end our DFT code searched for a lower electronic state, with the net spin free. The atoms were held in that search, so it can miss a state that is lower only once they have moved. For the states that count it found none more than 0.03 eV lower.", "With r²SCAN, VASP also relaxed the states that are stable or nearly so in a larger supercell, of 128 atoms whose images lie 15.4 Å apart, and corrected them likewise. That changed their energies by +0.04 eV at +1, −0.01 eV at 0 and −0.08 eV at −1. DD-RSH-CAM wasn't run in that cell, and its energies at those charges are given the same changes. Any other charge takes the change of the nearest one that was repeated.", "As the Fermi level rises through the gap, the defect's charge goes from +1 to 0, then −1. (+1/0) lies 1.39 eV above the valence-band top and 0.92 eV below the conduction-band bottom. (0/−1) lies 2.04 eV above the valence-band top and 0.27 eV below the conduction-band bottom.", "Counting from the valence-band top, the study from r²SCAN's energies, in HSE06's gap of 2.3 eV, has (+1/0) at 1.33 eV; (0/−1) at 1.92 eV. That puts (+1/0) 0.93 eV and (0/−1) 0.34 eV below HSE06's conduction-band bottom.", "At a charge of +1, it has 4 P at 2.48 to 2.51 Å, where Ga had 4 P at 2.36 Å. At a charge of 0, with one unpaired electron and 61% of the atoms' spin on one Zr, it has 4 P at 2.48 to 2.51 Å, where Ga had 4 P at 2.36 Å. At a charge of −1, with two unpaired electrons and 51% of the atoms' spin on one Zr, it has 4 P at 2.47 to 2.50 Å, where Ga had 4 P at 2.36 Å.", "The defect's own relaxation in DD-RSH-CAM gained 0.03 eV at +1, 0.02 eV at 0, 0.02 eV at −1, 0.02 eV at −2 and 0.02 eV at −3.", "At a charge of 0 the defect can capture a hole from the valence-band top, which frees 1.39 eV. The atoms then move, by 1.1 amu^½ Å in mass-weighted distance, and give 0.12 eV to phonons, so the emission peaks at 1.28 eV. Of that relaxation, 0.04 eV is the correction for the cell's size, mostly for the ions' polarisation beyond it. The motion and its forces are only those within the cell. They relax too little within the cell for the phonons' energy to be told from noise, but by a classical estimate the band is 0.18 eV wide at half its height at 300 K. As it came, that energy is 33 meV, for a Huang–Rhys factor of 3.5, which is only for information. The two states' parabolas cross 3.5 eV up, which is the classical barrier to capture without light. Any error in DD-RSH-CAM's gap passes into these energies. This isn't the light of a transition within Zr's own d or f shells, which wasn't calculated. With so little relaxation the barrier can't be told from noise either. This hybrid's light, as it's calculated here, wasn't checked against measurement.", "Where Zr has a partly filled d or f shell, its levels are less sure, since its starting structures and spins come from semilocal functionals, and a hybrid too can misplace such a shell."]}, "run_times": ["HSE06 single point, with a search for lower states, in our DFT code, 2 runs (54 atoms): 87 to 99 s each on 8 vCPUs (AMD EPYC, Intel Xeon).", "HSE06 relaxation, with a search for lower states, in our DFT code, 6 runs (54 atoms): 44 to 510 s each on 8 vCPUs (AMD EPYC, Intel Xeon).", "HSE06 band edges of the host in our DFT code (2 atoms): 6 s on 16 vCPUs (AMD EPYC).", "DD-RSH-CAM single point, with a search for lower states, in our DFT code, 2 runs (54 atoms): 77 to 125 s each on 8 vCPUs (AMD EPYC).", "DD-RSH-CAM relaxation, with a search for lower states, in our DFT code, 6 runs (54 atoms): 57 to 1,210 s each on 8 vCPUs (AMD EPYC, Intel Xeon).", "DD-RSH-CAM band edges of the host in our DFT code (2 atoms): 6 s on 16 vCPUs (AMD EPYC).", "HSE06 single point of a reference in our DFT code, 2 runs (2 to 4 atoms): 18 to 23 s each on 8 vCPUs (AMD EPYC).", "r²SCAN single point, with a search for lower states, in our DFT code, 4 runs (54 atoms): 28 to 139 s each on 8 vCPUs (AMD EPYC, Intel Xeon).", "r²SCAN single point of a reference in our DFT code, 2 runs (2 to 4 atoms): 6 to 13 s each on 8 vCPUs (AMD EPYC, Intel Xeon).", "G₀W₀ of the host in our DFT code (2 atoms): 6 s on 16 vCPUs (AMD EPYC).", "G₀W₀ of a doped supercell in our DFT code (54 atoms): 73 s on 16 vCPUs (AMD EPYC)."]}